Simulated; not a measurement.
{"material": "YTe on Si(110)", "family": "metallic compounds on silicon and germanium", "design": {"semiconductor": "Si", "face": "(110)", "contact": "YTe"}, "name": "YTe on Si(110)", "semiconductor": "Si", "semiconductor_face": "(110)", "contact": "YTe", "contact_structure": "relaxed from COD 9008769", "contact_space_group": "Fm-3m", "spin": "none, so any magnetic order is left out", "terminating_element": null, "segregated_element": null, "method": "Periodic cells of alternating semiconductor and contact, each with two interfaces and its own orientation of the contact, which takes the strain. The learned potential PET-MAD chose each cell's endings and arrangement. Our DFT code then relaxed all but the semiconductor's middle in r²SCAN (PAW, 480 eV). A barrier joins r²SCAN's Fermi level to the bulk's HSE06 band edges through the electrostatic potential in that middle, with spin–orbit coupling in the valence edge. It and the interface energy are means of the cell's two interfaces. The interface energy is against the bulk semiconductor and the strained contact, whose strain energy is the learned potential's, at the chemical potentials given, which are in the middle of any range that is left free, and against the pure element for any added atoms. That with no reservoir has each cell at the potentials that favour it least, of those that the two crystals allow. A relaxation has settled once its forces are under 0.12 eV/Å and the next step promises under 0.03 eV, or once they are under 0.35 eV/Å and two steps have gained under 0.03 eV.", "check_against_measurements": {"summary": "This method failed its comparison with measurements on such contacts. Against published barriers of 12 compound contacts on Si and Ge, half of them sputtered nitrides and most with one reading, it was 0.30 eV off (root mean square). The difference between two contacts was 0.36 eV off, which is worse than the 0.26 eV of predicting none, and had the right sign in only 7 of 18 pairs that differ by 0.2 eV or more. Three of the nitrides, including the worst miss, had an amorphous layer at the interface, which the calculation lacks, but it fails without them too. SiGe and interface energies are unchecked. So these values are this method's, and aren't known to be a real contact's.", "properties": {}}, "notes": ["every interface is clean and at 0 K; the search lets the outer 3 to 4 Å of each crystal mix, which for a reactive metal can take up most or all of the contact, as that may be only 11 Å thick", "the search is short and can miss the lowest arrangement, and the barriers have no image lowering or band bending", "the k-mesh is shifted to leave out the zone's centre, so states at a band's very edge aren't sampled; a negative barrier means that the Fermi level lies in the band, and its size is rough", "VASP supplied the band edges' small steps from the k-mesh to the true extrema, and the spin–orbit shift"], "electron_barrier_eV": 0.35, "hole_barrier_eV": 0.76, "hse06_band_gap_eV": 1.12, "interface_energy_J_per_m2": 0.56, "interface_energy_with_no_reservoir_J_per_m2": 1.0, "values_are": "means over the cells", "cells_without_a_result": 0, "barrier_standard_error_eV": 0.1, "barrier_standard_error_is": "from the 0.14 eV by which such a contact's cells usually scatter", "chemical_potentials_against_the_elements_eV": {"Si": 0.0, "Y": -1.54, "Te": -1.54}, "cells": [{"contact_face": "(111)", "contact_strains_percent": [1.9, -0.2], "area_angstrom2": 83.7, "formula": "Si104Te20Y23", "electron_barrier_eV": 0.44, "hole_barrier_eV": 0.68, "interface_energy_J_per_m2": 0.41, "k_mesh": [4, 4, 1], "largest_force_eV_per_angstrom": 0.117, "relaxation_settled": true, "thickest_mixed_layer_angstrom": 0.0, "contact_atoms": 43, "contact_atoms_over_3.6_angstrom_from_the_semiconductors": 35, "structure_from_the_learned_potential": {"lattice_angstrom": [[-7.693, 0.0, 0.0], [-3.846, -10.879, 0.0], [-3.9, -1.184, 41.147]], "species": ["Te", "Te", "Te", "Te", "Te", "Y", "Y", "Y", "Y", "Si", "Si", "Si", "Si", "Si", "Si", "Si", "Si", "Si", "Si", "Si", "Si", "Si", "Si", "Si", "Si", "Si", "Si", "Si", "Si", "Si", "Si", "Si", "Si", "Si", "Si", "Si", "Si", "Si", "Si", "Si", "Si", "Si", "Si", "Si", "Si", "Si", "Si", "Si", "Si", "Si", "Si", "Si", "Si", "Si", "Si", "Si", "Si", "Si", "Si", "Si", "Si", "Si", "Si", "Si", "Si", "Si", "Si", "Si", "Si", "Si", "Si", "Si", "Si", "Si", "Si", "Si", "Si", "Si", "Si", "Si", "Si", "Si", "Si", "Si", "Si", "Si", "Si", "Si", "Si", "Si", "Si", "Si", "Si", "Si", "Si", "Si", "Si", "Si", "Si", "Si", "Si", "Si", "Si", "Si", "Si", "Si", "Si", "Si", "Si", "Si", "Si", "Si", "Si", "Y", "Y", "Y", "Y", "Te", "Te", "Te", "Te", "Te", "Y", "Y", "Y", "Y", "Y", "Te", "Te", "Te", "Te", "Te", "Y", "Y", "Y", "Y", "Y", "Te", "Te", "Te", "Te", "Te", "Y", "Y", "Y", "Y", "Y"], "cartesian_positions_angstrom": [[-1.964, -4.002, -15.572], [-9.586, -8.382, -15.318], [-5.774, -10.5, -15.32], [-5.714, -1.881, -15.156], [-5.735, -5.993, -15.169], [-7.599, -3.983, -13.334], [-3.894, -4.021, -13.195], [-3.835, -9.499, -13.068], [-7.711, -9.536, -13.051], [-7.708, -6.584, -11.723], [-7.661, -1.245, -11.684], [-3.819, -6.622, -11.695], [-3.826, -1.276, -11.676], [-5.774, -8.007, -11.568], [-1.881, -2.699, -11.553], [-9.603, -8.045, -11.486], [-5.765, -2.681, -11.487], [-5.765, -9.476, -9.688], [-3.843, -10.878, -9.664], [-3.83, -0.012, -9.663], [-7.688, -5.445, -9.642], [-3.835, -5.439, -9.639], [-1.91, -4.057, -9.626], [-9.602, -9.5, -9.63], [-5.764, -4.069, -9.599], [-5.762, -8.162, -7.716], [-7.69, -1.346, -7.709], [-3.836, -1.35, -7.706], [-3.836, -6.803, -7.709], [-7.686, -6.802, -7.71], [-1.916, -2.713, -7.695], [-9.606, -8.165, -7.686], [-5.764, -2.708, -7.686], [-9.612, -9.521, -5.765], [-5.765, -9.512, -5.779], [-5.766, -4.075, -5.768], [-1.918, -4.077, -5.772], [-7.689, -5.442, -5.778], [-3.843, -5.441, -5.778], [-3.84, 0.004, -5.774], [0.001, 0.004, -5.774], [-7.693, -6.8, -3.846], [-3.846, -6.8, -3.846], [-3.846, -1.36, -3.846], [-7.693, -1.36, -3.846], [-5.77, -2.72, -3.846], [-1.923, -2.72, -3.846], [-5.77, -8.159, -3.846], [-9.616, -8.159, -3.846], [-5.77, -4.08, -1.923], [-1.923, -4.08, -1.923], [-5.77, -9.519, -1.923], [-9.616, -9.519, -1.923], [-3.846, 0.0, -1.923], [0.0, 0.0, -1.923], [-3.846, -5.44, -1.923], [-7.693, -5.44, -1.923], [-3.846, -1.36, 0.0], [-7.693, -1.36, 0.0], [-3.846, -6.8, 0.0], [-7.693, -6.8, 0.0], [-5.77, -8.159, 0.0], [-9.616, -8.159, 0.0], [-1.923, -2.72, 0.0], [-5.77, -2.72, 0.0], [-5.77, -9.519, 1.923], [-9.616, -9.519, 1.923], [-1.923, -4.08, 1.923], [-5.77, -4.08, 1.923], [-3.846, -5.44, 1.923], [-7.693, -5.44, 1.923], [0.0, 0.0, 1.923], [-3.846, 0.0, 1.923], [-3.846, -6.8, 3.846], [-7.693, -6.8, 3.846], [-7.693, -1.36, 3.846], [-3.846, -1.36, 3.846], [-1.923, -2.72, 3.846], [-5.77, -2.72, 3.846], [-9.616, -8.159, 3.846], [-5.77, -8.159, 3.846], [-1.927, -4.088, 5.762], [-5.774, -4.078, 5.777], [-9.619, -9.521, 5.765], [-5.774, -9.522, 5.77], [-0.004, -0.007, 5.78], [-3.851, -0.008, 5.782], [-7.694, -5.442, 5.777], [-3.854, -5.442, 5.778], [-9.623, -8.16, 7.685], [-1.933, -2.739, 7.686], [-5.777, -8.165, 7.697], [-3.853, -1.377, 7.709], [-7.703, -1.378, 7.706], [-3.857, -6.804, 7.705], [-7.695, -6.8, 7.708], [-5.777, -2.736, 7.718], [-9.625, -9.523, 9.597], [-1.94, -4.083, 9.625], [-5.784, -9.508, 9.632], [-3.854, -0.017, 9.64], [-7.709, -0.013, 9.636], [-3.865, -5.474, 9.668], [-7.699, -5.458, 9.667], [-5.774, -4.059, 9.687], [-9.616, -8.142, 11.487], [-1.939, -2.626, 11.471], [-5.809, -8.151, 11.559], [-5.763, -2.589, 11.559], [-3.856, -6.73, 11.688], [-7.718, -1.211, 11.681], [-7.721, -6.706, 11.689], [-3.827, -1.167, 11.712], [-3.832, -4.094, 13.064], [-7.712, -4.07, 13.058], [-3.802, -9.5, 13.179], [-7.79, -9.466, 13.333], [-5.824, -0.662, 15.117], [-9.639, -7.436, 15.19], [-5.785, -5.139, 15.288], [-1.918, -3.019, 15.345], [-5.722, -9.537, 15.565], [-7.203, -7.292, 17.075], [-3.189, -5.281, 17.031], [-6.95, -2.856, 17.071], [-3.433, -0.853, 17.022], [-10.719, -9.526, 17.217], [-8.397, -5.079, 18.779], [-4.431, -3.059, 18.85], [-0.779, -0.817, 18.754], [-8.216, -9.515, 18.92], [-4.542, -7.349, 18.804], [-5.639, -9.519, 20.647], [-9.645, -7.332, 20.551], [-5.92, -5.182, 20.497], [-1.839, -2.954, 20.695], [-5.916, -0.841, 20.418], [-7.054, -7.342, 22.337], [-3.353, -5.164, 22.226], [-6.962, -2.981, 22.362], [-3.332, -0.738, 22.291], [-10.843, -9.586, 22.36], [-0.788, -0.923, 24.022], [-8.395, -9.384, 24.153], [-4.382, -7.401, 24.062], [-8.545, -5.125, 23.923], [-4.33, -2.959, 24.109]]}, "structure_relaxed_in_r2scan": {"lattice_angstrom": [[-7.693, 0.0, 0.0], [-3.846, -10.879, 0.0], [-3.903, -1.168, 41.222]], "species": ["Te", "Te", "Te", "Te", "Te", "Y", "Y", "Y", "Y", "Si", "Si", "Si", "Si", "Si", "Si", "Si", "Si", "Si", "Si", "Si", "Si", "Si", "Si", "Si", "Si", "Si", "Si", "Si", "Si", "Si", "Si", "Si", "Si", "Si", "Si", "Si", "Si", "Si", "Si", "Si", "Si", "Si", "Si", "Si", "Si", "Si", "Si", "Si", "Si", "Si", "Si", "Si", "Si", "Si", "Si", "Si", "Si", "Si", "Si", "Si", "Si", "Si", "Si", "Si", "Si", "Si", "Si", "Si", "Si", "Si", "Si", "Si", "Si", "Si", "Si", "Si", "Si", "Si", "Si", "Si", "Si", "Si", "Si", "Si", "Si", "Si", "Si", "Si", "Si", "Si", "Si", "Si", "Si", "Si", "Si", "Si", "Si", "Si", "Si", "Si", "Si", "Si", "Si", "Si", "Si", "Si", "Si", "Si", "Si", "Si", "Si", "Si", "Si", "Y", "Y", "Y", "Y", "Te", "Te", "Te", "Te", "Te", "Y", "Y", "Y", "Y", "Y", "Te", "Te", "Te", "Te", "Te", "Y", "Y", "Y", "Y", "Y", "Te", "Te", "Te", "Te", "Te", "Y", "Y", "Y", "Y", "Y"], "cartesian_positions_angstrom": [[-1.965, -4.014, -15.555], [-9.591, -8.385, -15.345], [-5.766, -10.546, -15.332], [-5.735, -1.908, -15.205], [-5.748, -6.036, -15.184], [-7.588, -4.011, -13.351], [-3.909, -4.048, -13.214], [-3.843, -9.491, -13.114], [-7.704, -9.531, -13.096], [-7.719, -6.592, -11.736], [-7.68, -1.236, -11.712], [-3.819, -6.631, -11.712], [-3.828, -1.264, -11.706], [-5.781, -8.006, -11.567], [-1.891, -2.693, -11.572], [-9.605, -8.061, -11.496], [-5.772, -2.656, -11.512], [-5.77, -9.483, -9.681], [-3.846, -10.884, -9.667], [-3.836, -0.02, -9.666], [-7.696, -5.449, -9.646], [-3.834, -5.444, -9.645], [-1.914, -4.052, -9.636], [-9.606, -9.499, -9.623], [-5.768, -4.069, -9.618], [-5.768, -8.162, -7.712], [-7.694, -1.347, -7.714], [-3.84, -1.35, -7.708], [-3.841, -6.798, -7.71], [-7.69, -6.796, -7.71], [-1.921, -2.718, -7.696], [-9.61, -8.165, -7.68], [-5.767, -2.713, -7.693], [-9.614, -9.522, -5.763], [-5.767, -9.516, -5.779], [-5.768, -4.075, -5.771], [-1.921, -4.078, -5.772], [-7.69, -5.441, -5.777], [-3.846, -5.441, -5.778], [-3.843, 0.001, -5.775], [0.001, -0.001, -5.776], [-7.693, -6.8, -3.846], [-3.846, -6.8, -3.846], [-3.846, -1.36, -3.846], [-7.693, -1.36, -3.846], [-5.77, -2.72, -3.846], [-1.923, -2.72, -3.846], [-5.77, -8.159, -3.846], [-9.616, -8.159, -3.846], [-5.77, -4.08, -1.923], [-1.923, -4.08, -1.923], [-5.77, -9.519, -1.923], [-9.616, -9.519, -1.923], [-3.846, 0.0, -1.923], [0.0, 0.0, -1.923], [-3.846, -5.44, -1.923], [-7.693, -5.44, -1.923], [-3.846, -1.36, 0.0], [-7.693, -1.36, 0.0], [-3.846, -6.8, 0.0], [-7.693, -6.8, 0.0], [-5.77, -8.159, 0.0], [-9.616, -8.159, 0.0], [-1.923, -2.72, 0.0], [-5.77, -2.72, 0.0], [-5.77, -9.519, 1.923], [-9.616, -9.519, 1.923], [-1.923, -4.08, 1.923], [-5.77, -4.08, 1.923], [-3.846, -5.44, 1.923], [-7.693, -5.44, 1.923], [0.0, 0.0, 1.923], [-3.846, 0.0, 1.923], [-3.846, -6.8, 3.846], [-7.693, -6.8, 3.846], [-7.693, -1.36, 3.846], [-3.846, -1.36, 3.846], [-1.923, -2.72, 3.846], [-5.77, -2.72, 3.846], [-9.616, -8.159, 3.846], [-5.77, -8.159, 3.846], [-1.925, -4.084, 5.76], [-5.772, -4.077, 5.776], [-9.618, -9.516, 5.768], [-5.772, -9.519, 5.771], [-0.001, -0.002, 5.776], [-3.849, -0.002, 5.775], [-7.693, -5.441, 5.775], [-3.85, -5.44, 5.774], [-9.618, -8.154, 7.688], [-1.929, -2.728, 7.676], [-5.772, -8.159, 7.694], [-3.848, -1.358, 7.706], [-7.698, -1.361, 7.706], [-3.852, -6.792, 7.705], [-7.691, -6.788, 7.711], [-5.771, -2.724, 7.708], [-9.617, -9.509, 9.611], [-1.934, -4.066, 9.614], [-5.778, -9.488, 9.636], [-3.842, -0.007, 9.638], [-7.705, -0.004, 9.636], [-3.856, -5.467, 9.663], [-7.694, -5.449, 9.664], [-5.767, -4.049, 9.673], [-9.611, -8.101, 11.506], [-1.936, -2.625, 11.481], [-5.802, -8.129, 11.576], [-5.755, -2.568, 11.553], [-3.859, -6.705, 11.706], [-7.72, -1.2, 11.693], [-7.709, -6.676, 11.713], [-3.818, -1.156, 11.721], [-3.832, -4.082, 13.088], [-7.695, -4.04, 13.097], [-3.781, -9.508, 13.195], [-7.798, -9.467, 13.346], [-5.798, -0.692, 15.124], [-9.636, -7.447, 15.222], [-5.786, -5.167, 15.291], [-1.927, -3.01, 15.35], [-5.72, -9.566, 15.535], [-7.152, -7.337, 17.077], [-3.212, -5.25, 17.035], [-6.96, -2.87, 17.046], [-3.396, -0.842, 17.086], [-10.767, -9.57, 17.181], [-8.385, -5.104, 18.804], [-4.46, -3.086, 18.846], [-0.752, -0.84, 18.818], [-8.273, -9.493, 18.915], [-4.509, -7.363, 18.828], [-5.721, -9.507, 20.642], [-9.611, -7.36, 20.636], [-5.893, -5.192, 20.561], [-1.908, -2.974, 20.702], [-5.832, -0.853, 20.453], [-7.046, -7.346, 22.395], [-3.314, -5.192, 22.28], [-7.015, -2.978, 22.369], [-3.292, -0.744, 22.358], [-10.893, -9.608, 22.379], [-0.752, -0.916, 24.14], [-8.415, -9.425, 24.185], [-4.398, -7.365, 24.122], [-8.509, -5.153, 24.014], [-4.387, -2.986, 24.115]]}}, {"contact_face": "(110)", "contact_strains_percent": [1.9, 1.9], "area_angstrom2": 83.7, "formula": "Si101Te21Y24", "electron_barrier_eV": 0.27, "hole_barrier_eV": 0.85, "interface_energy_J_per_m2": 0.71, "rough_electron_barriers_at_the_semiconductors_upper_and_lower_faces_from_the_field_in_its_middle_eV": [0.19, 0.35], "k_mesh": [4, 4, 1], "largest_force_eV_per_angstrom": 0.083, "relaxation_settled": true, "thickest_mixed_layer_angstrom": 0.1, "contact_atoms": 45, "contact_atoms_over_3.6_angstrom_from_the_semiconductors": 32, "structure_from_the_learned_potential": {"lattice_angstrom": [[7.693, 0.0, 0.0], [0.0, 10.879, 0.0], [2.434, -3.489, 40.704]], "species": ["Y", "Y", "Y", "Te", "Te", "Te", "Te", "Te", "Te", "Y", "Y", "Y", "Y", "Y", "Si", "Si", "Si", "Si", "Si", "Si", "Si", "Si", "Si", "Si", "Si", "Si", "Si", "Si", "Si", "Si", "Si", "Si", "Si", "Si", "Si", "Si", "Si", "Si", "Si", "Si", "Si", "Si", "Si", "Si", "Si", "Si", "Si", "Si", "Si", "Si", "Si", "Si", "Si", "Si", "Si", "Si", "Si", "Si", "Si", "Si", "Si", "Si", "Si", "Si", "Si", "Si", "Si", "Si", "Si", "Si", "Si", "Si", "Si", "Si", "Si", "Si", "Si", "Si", "Si", "Si", "Si", "Si", "Si", "Si", "Si", "Si", "Si", "Si", "Si", "Si", "Si", "Si", "Si", "Si", "Si", "Si", "Si", "Si", "Si", "Si", "Si", "Si", "Si", "Si", "Si", "Si", "Si", "Si", "Si", "Si", "Si", "Si", "Si", "Si", "Si", "Y", "Y", "Y", "Y", "Te", "Te", "Te", "Te", "Te", "Y", "Y", "Y", "Te", "Y", "Y", "Y", "Te", "Te", "Te", "Y", "Y", "Y", "Te", "Te", "Te", "Y", "Y", "Y", "Te", "Te", "Te"], "cartesian_positions_angstrom": [[7.185, 3.553, -16.864], [4.581, 7.209, -16.823], [1.942, 10.881, -16.835], [4.557, 1.687, -16.575], [1.914, 5.416, -16.202], [7.103, 8.939, -16.367], [3.234, 9.057, -14.809], [5.621, 5.156, -14.81], [0.48, 1.665, -14.751], [3.236, 3.189, -14.06], [5.627, 10.904, -13.69], [0.095, 6.853, -13.566], [3.848, 6.699, -12.933], [2.013, 0.166, -12.63], [5.743, 2.665, -11.854], [-0.003, 4.233, -11.803], [7.576, 9.569, -11.64], [5.884, 8.014, -11.527], [1.913, 2.845, -11.482], [4.028, 9.482, -11.453], [1.86, 8.165, -11.505], [3.875, 4.122, -11.477], [5.773, 1.436, -9.774], [7.699, 5.376, -9.699], [7.672, 0.014, -9.662], [1.937, 1.36, -9.638], [3.893, -0.001, -9.582], [3.854, 5.496, -9.59], [1.888, 6.821, -9.585], [5.819, 6.779, -9.538], [5.78, 2.718, -7.763], [0.009, 9.542, -7.71], [7.703, 4.071, -7.731], [1.93, 2.711, -7.696], [3.847, 9.526, -7.657], [3.854, 4.077, -7.702], [5.782, 8.184, -7.665], [1.921, 8.172, -7.666], [5.78, 6.795, -5.764], [5.774, 1.38, -5.799], [1.922, 6.792, -5.761], [1.927, 1.36, -5.765], [-0.002, 0.011, -5.775], [0.003, 5.423, -5.786], [3.854, 0.014, -5.752], [3.851, 5.437, -5.772], [0.0, 9.519, -3.846], [0.0, 4.08, -3.846], [3.846, 9.519, -3.846], [3.846, 4.08, -3.846], [1.923, 2.72, -3.846], [1.923, 8.159, -3.846], [5.77, 2.72, -3.846], [5.77, 8.159, -3.846], [1.923, 1.36, -1.923], [1.923, 6.8, -1.923], [5.77, 1.36, -1.923], [5.77, 6.8, -1.923], [3.846, 5.44, -1.923], [3.846, 0.0, -1.923], [0.0, 5.44, -1.923], [0.0, 0.0, -1.923], [3.846, 4.08, 0.0], [3.846, 9.519, 0.0], [0.0, 4.08, 0.0], [0.0, 9.519, 0.0], [5.77, 8.159, 0.0], [5.77, 2.72, 0.0], [1.923, 8.159, 0.0], [1.923, 2.72, 0.0], [5.77, 6.8, 1.923], [5.77, 1.36, 1.923], [1.923, 6.8, 1.923], [1.923, 1.36, 1.923], [0.0, 0.0, 1.923], [0.0, 5.44, 1.923], [3.846, 0.0, 1.923], [3.846, 5.44, 1.923], [0.0, 9.519, 3.846], [0.0, 4.08, 3.846], [3.846, 9.519, 3.846], [3.846, 4.08, 3.846], [1.923, 2.72, 3.846], [1.923, 8.159, 3.846], [5.77, 2.72, 3.846], [5.77, 8.159, 3.846], [1.909, 1.335, 5.715], [1.928, 6.813, 5.801], [5.793, 1.356, 5.735], [5.744, 6.776, 5.801], [3.828, 5.412, 5.851], [3.866, 0.009, 5.773], [-0.003, 5.462, 5.784], [-0.011, -0.004, 5.717], [7.633, 9.479, 7.579], [1.827, 2.713, 7.595], [5.825, 2.73, 7.63], [1.94, 8.246, 7.691], [3.842, 3.924, 7.744], [3.905, 9.535, 7.701], [5.752, 8.091, 7.76], [7.686, 4.204, 7.782], [1.818, 1.201, 9.349], [7.429, 10.725, 9.528], [5.722, 1.446, 9.579], [3.848, 10.84, 9.652], [0.06, 5.642, 9.761], [1.876, 7.246, 9.773], [3.988, 4.124, 10.109], [5.883, 7.214, 10.007], [3.728, 6.323, 10.865], [2.294, 2.604, 11.126], [6.758, 9.07, 11.299], [5.843, 3.098, 11.341], [0.407, 4.057, 11.567], [1.712, 10.194, 11.492], [0.948, 6.896, 12.422], [5.14, 0.37, 12.424], [3.53, 4.199, 13.008], [3.242, 9.008, 13.655], [0.268, 1.105, 13.427], [5.829, 6.146, 13.481], [4.434, 1.95, 15.321], [1.891, 5.556, 15.415], [7.13, 3.712, 14.5], [1.92, 0.018, 15.674], [4.513, 7.393, 15.826], [7.031, 9.124, 15.719], [5.628, 0.045, 17.736], [0.487, 7.286, 17.841], [3.088, 3.63, 17.628], [0.444, 2.014, 17.508], [3.096, 9.125, 17.836], [5.802, 5.301, 17.569], [1.984, 0.362, 19.705], [4.714, 7.327, 19.718], [7.229, 3.853, 19.846], [4.55, 2.027, 19.85], [7.071, 9.282, 19.961], [2.072, 5.532, 19.853], [5.382, 0.066, 22.119], [0.421, 7.07, 21.99], [2.928, 3.484, 22.086], [0.381, 1.758, 21.852], [2.989, 9.028, 21.71], [5.528, 5.385, 21.866]]}, "structure_relaxed_in_r2scan": {"lattice_angstrom": [[7.693, 0.0, 0.0], [0.0, 10.879, 0.0], [2.692, -3.386, 40.825]], "species": ["Y", "Y", "Y", "Te", "Te", "Te", "Te", "Te", "Te", "Y", "Y", "Y", "Y", "Y", "Si", "Si", "Si", "Si", "Si", "Si", "Si", "Si", "Si", "Si", "Si", "Si", "Si", "Si", "Si", "Si", "Si", "Si", "Si", "Si", "Si", "Si", "Si", "Si", "Si", "Si", "Si", "Si", "Si", "Si", "Si", "Si", "Si", "Si", "Si", "Si", "Si", "Si", "Si", "Si", "Si", "Si", "Si", "Si", "Si", "Si", "Si", "Si", "Si", "Si", "Si", "Si", "Si", "Si", "Si", "Si", "Si", "Si", "Si", "Si", "Si", "Si", "Si", "Si", "Si", "Si", "Si", "Si", "Si", "Si", "Si", "Si", "Si", "Si", "Si", "Si", "Si", "Si", "Si", "Si", "Si", "Si", "Si", "Si", "Si", "Si", "Si", "Si", "Si", "Si", "Si", "Si", "Si", "Si", "Si", "Si", "Si", "Si", "Si", "Si", "Si", "Y", "Y", "Y", "Y", "Te", "Te", "Te", "Te", "Te", "Y", "Y", "Y", "Te", "Y", "Y", "Y", "Te", "Te", "Te", "Y", "Y", "Y", "Te", "Te", "Te", "Y", "Y", "Y", "Te", "Te", "Te"], "cartesian_positions_angstrom": [[6.965, 3.451, -16.868], [4.335, 7.071, -16.854], [1.761, 10.717, -16.856], [4.38, 1.6, -16.602], [1.749, 5.309, -16.345], [6.924, 8.842, -16.448], [3.116, 8.973, -14.81], [5.549, 5.14, -14.796], [0.431, 1.624, -14.781], [3.154, 3.192, -14.077], [5.506, 10.959, -13.783], [0.168, 6.796, -13.668], [3.837, 6.651, -12.854], [2.006, 0.184, -12.646], [5.75, 2.623, -11.877], [-0.034, 4.241, -11.834], [7.565, 9.595, -11.653], [5.898, 8.006, -11.544], [1.882, 2.847, -11.496], [4.019, 9.479, -11.503], [1.836, 8.164, -11.524], [3.872, 4.066, -11.479], [5.765, 1.429, -9.785], [7.696, 5.36, -9.716], [7.657, 0.012, -9.647], [1.921, 1.355, -9.658], [3.89, -0.018, -9.601], [3.842, 5.479, -9.609], [1.872, 6.821, -9.594], [5.813, 6.763, -9.549], [5.768, 2.707, -7.773], [0.0, 9.535, -7.704], [7.696, 4.064, -7.744], [1.925, 2.693, -7.706], [3.843, 9.526, -7.667], [3.842, 4.075, -7.71], [5.774, 8.17, -7.67], [1.918, 8.162, -7.67], [5.775, 6.79, -5.764], [5.769, 1.38, -5.802], [1.917, 6.792, -5.761], [1.925, 1.357, -5.767], [-0.006, 0.007, -5.776], [0.002, 5.418, -5.797], [3.854, 0.006, -5.758], [3.845, 5.432, -5.778], [0.0, 9.519, -3.846], [0.0, 4.08, -3.846], [3.846, 9.519, -3.846], [3.846, 4.08, -3.846], [1.923, 2.72, -3.846], [1.923, 8.159, -3.846], [5.77, 2.72, -3.846], [5.77, 8.159, -3.846], [1.923, 1.36, -1.923], [1.923, 6.8, -1.923], [5.77, 1.36, -1.923], [5.77, 6.8, -1.923], [3.846, 5.44, -1.923], [3.846, 0.0, -1.923], [0.0, 5.44, -1.923], [0.0, 0.0, -1.923], [3.846, 4.08, 0.0], [3.846, 9.519, 0.0], [0.0, 4.08, 0.0], [0.0, 9.519, 0.0], [5.77, 8.159, 0.0], [5.77, 2.72, 0.0], [1.923, 8.159, 0.0], [1.923, 2.72, 0.0], [5.77, 6.8, 1.923], [5.77, 1.36, 1.923], [1.923, 6.8, 1.923], [1.923, 1.36, 1.923], [0.0, 0.0, 1.923], [0.0, 5.44, 1.923], [3.846, 0.0, 1.923], [3.846, 5.44, 1.923], [0.0, 9.519, 3.846], [0.0, 4.08, 3.846], [3.846, 9.519, 3.846], [3.846, 4.08, 3.846], [1.923, 2.72, 3.846], [1.923, 8.159, 3.846], [5.77, 2.72, 3.846], [5.77, 8.159, 3.846], [1.91, 1.335, 5.713], [1.934, 6.821, 5.804], [5.798, 1.36, 5.739], [5.757, 6.784, 5.801], [3.838, 5.419, 5.841], [3.869, 0.004, 5.78], [0.006, 5.455, 5.791], [-0.01, -0.007, 5.722], [7.629, 9.497, 7.6], [1.848, 2.715, 7.587], [5.835, 2.73, 7.635], [1.936, 8.251, 7.696], [3.852, 3.948, 7.743], [3.914, 9.541, 7.712], [5.756, 8.083, 7.769], [7.701, 4.2, 7.792], [1.848, 1.213, 9.352], [7.435, 10.756, 9.547], [5.728, 1.471, 9.592], [3.869, 10.846, 9.669], [0.062, 5.628, 9.773], [1.861, 7.276, 9.801], [3.97, 4.123, 10.122], [5.858, 7.192, 10.014], [3.703, 6.32, 10.869], [2.269, 2.651, 11.117], [6.771, 9.045, 11.272], [5.809, 3.08, 11.378], [0.366, 4.041, 11.58], [1.732, 10.178, 11.474], [0.934, 6.881, 12.45], [5.182, 0.31, 12.416], [3.53, 4.203, 13.049], [3.252, 8.962, 13.636], [0.293, 1.066, 13.424], [5.837, 6.082, 13.52], [4.436, 1.899, 15.368], [1.878, 5.506, 15.431], [7.123, 3.64, 14.514], [1.885, -0.077, 15.702], [4.48, 7.351, 15.862], [7.038, 9.049, 15.705], [5.727, 0.046, 17.728], [0.655, 7.286, 17.809], [3.177, 3.67, 17.696], [0.513, 1.985, 17.525], [3.162, 9.142, 17.834], [5.859, 5.328, 17.623], [1.844, 0.132, 19.764], [4.471, 7.226, 19.772], [7.027, 3.628, 19.876], [4.442, 1.879, 19.861], [6.996, 9.139, 19.959], [1.926, 5.409, 19.889], [5.647, 0.166, 22.129], [0.675, 7.213, 22.026], [3.204, 3.634, 22.07], [0.615, 1.845, 21.936], [3.172, 9.113, 21.853], [5.742, 5.488, 21.906]]}}], "notes_on_the_results": {"notes": ["the search could add or remove atoms at the chemical potentials given, as if from a reservoir, and the interface energy includes what that gained; had the two crystals been their only source, with pure elements left over, the same cells would give 1.00 J/m², or less if those elements reacted in turn"]}, "run_times": ["structure search with the learned potential PET-MAD, 2 runs (146 to 147 atoms): 436 to 558 s each on 16 vCPUs (AMD EPYC, Intel Xeon).", "r²SCAN relaxation in our DFT code, 2 runs (146 to 147 atoms): 146 to 374 s each on 16 vCPUs (AMD EPYC, Intel Xeon).", "r²SCAN single point in our DFT code (147 atoms): 1,152 s on 16 vCPUs (Intel Xeon).", "r²SCAN single point in our DFT code (146 atoms): 121 s on 16 vCPUs (AMD EPYC)."]}